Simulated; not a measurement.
{"formula": "Ti2Rh9Sn", "space_group": "P4/mmm", "property": "Mössbauer parameters", "of": {"nucleus": "119Sn"}, "method": {"name": "r²SCAN", "program": "dft", "known_error": "In our tests its isomer shifts missed 27 measured ones by 0.12 mm/s on average, and its splittings were typically a quarter off, and too large for tin(II)."}, "notes": ["The parameters are for atoms at rest. Velocities are for the γ ray of 23.87 keV. The splitting has the sign of eQVzz, for the excited level's tabulated quadrupole moment Q of −132 mb (Stone, IAEA, INDC(NDS)-0833, 2021).", "The isomer shift is against CaSnO₃ or SnO₂, from the density at the nucleus by a straight line that is fitted to the measured shifts of 27 sites. How well it ranks similar crystals hasn't been tested.", "Spin–orbit coupling is left out, which can move the gradients at and beside Sn. In our tests it moved some heavy elements' by next to nothing, and Bi's in Bi₂Se₃ by over half."], "structure": {"cell": {"a": 3.855, "c": 11.58}, "sites": [["Ti", "2g", 0, 0, 0.3329], ["Rh", "1c", 0.5, 0.5, 0], ["Rh", "2e", 0, 0.5, 0.5], ["Rh", "2h", 0.5, 0.5, 0.3375], ["Rh", "4i", 0, 0.5, 0.1755], ["Sn", "1a", 0, 0, 0]], "relaxed_in": "r²SCAN", "starting_structure": "a guess, made by putting other elements into another crystal's structure, and relaxing or resizing it with learned potentials"}, "values": {"sites": {"Sn": {"isomer_shift_mm_per_s": 1.5, "quadrupole_splitting_mm_per_s": -0.25, "Vzz_1e21_V_per_m2": 2.98, "asymmetry": 0, "Vzz_axis": "along c"}}}, "ground_state": {"method": "r²SCAN", "program": "dft", "energy_above_hull_meV_per_atom": 0, "magnetic_order": "none"}, "notes_on_the_results": {"notes": ["By Löwdin's projections, Sn's valence shell holds 1.38 s and 2.66 p electrons, of which the p orbital along the axis of Vzz holds 0.90 electrons, and the two across it 0.88 each on average. These counts move charge from anions to cations, so they compare only between sites with like neighbours, and to about 0.03 electron. In our tests an imbalance of under 0.2 electron followed the gradient poorly. In a few test crystals an s electron was worth about +3.6 mm/s of shift, and a p electron −0.4."]}, "run_times": {"this_property": ["r²SCAN single point with electric field gradients (12 atoms, 1,152 k-points): 17 s on 16 vCPUs (AMD EPYC).", "r²SCAN single point with electric field gradients (12 atoms, 486 k-points): 25 s on 4 vCPUs (AMD EPYC).", "r²SCAN single point (12 atoms, 486 k-points): 32 s on 4 vCPUs (AMD EPYC).", "Together these used 8.3 vCPU-minutes."]}}